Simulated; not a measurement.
{"material": "amorphous SiO₂/largely crystalline HfO₂ with an oxide layer of 75% Po and 25% La", "family": "dipole layers between amorphous silica and largely crystalline hafnia", "design": {"dopant": "La", "codopant": "Po", "share": 75}, "added_cations_1e14_per_cm2": {"La": 1.81, "Po": 5.44}, "method": "Learned potentials made this structure. NEP89 quenched the two films, and PET-MAD relaxed them, and then, with every mass set to 25 u, melted the middle of the stack at 5000 K, held it at 3200 K for 4.5 ps, cooled it to 1400 K in 9 ps and then to 100 K, and relaxed it. r²SCAN at 500 eV (PAW, Γ point, dipole correction) then relaxed it for up to 12 steps, towards 0.12 eV/Å. Atoms tagged 0 stayed where the potentials put them, and those tagged 2 moved as one body. The undoped stacks' and crystalline oxides' values were calculated beforehand in the DFT code, with the same PAW files. A threshold shift is the vacuum step of a blank, which is the same stack with a layer of HfO₂, less this stack's.", "check_against_measurements": "This method missed its check: for six elements, differences between mean shifts were 0.32 V off, where 0.25 was allowed and predicting no change gives 0.44. That supports a large change's direction, and not its size. The other quantities are unchecked. No measured shift was compared for Po.", "limits": "There is no silicon channel, gate metal or fixed charge, and the layer was put at the interface by hand. The potentials have no explicit long-range electrostatics. PET-MAD's energies favour large dipoles more than r²SCAN's do, so it probably exaggerates differences between layers. The slab's free faces can set its gap. The melt's height is fixed by an assumed volume for each oxide, which the added thickness mostly repeats.", "note": "This is one small glass. Its step scatters from glass to glass by 0.6 to 1.2 V, depending on the layer, so only the mean of many is a prediction. A state's shares are as the DFT code divides it among the atoms, and another division would give other shares.", "zero_of_the_shifts": "The blank only adds HfO₂ to HfO₂, which should shift nothing, yet its vacuum step lies 0.26 ± 0.05 V from that of the stack with no layer, for an unknown cause. So the zero of these shifts is unsure by about that much, and those from the blank were mostly more negative than the measured ones.", "threshold_shift_of_all_cells_V": {"mean": -0.697, "standard_error": 0.066, "cells": 127, "mean_from_the_stack_with_no_layer": -0.438}, "r2SCAN": {"vacuum_step_hafnia_less_silica_eV": -0.904, "slab_gap_eV": 2.723, "highest_filled_state_shares": {"O": 0.95, "Si": 0.0, "Hf": 0.05, "La": 0.0, "Po": 0.0}, "lowest_empty_state_shares": {"O": 0.47, "Si": 0.0, "Hf": 0.05, "La": 0.0, "Po": 0.47}, "threshold_shift_V": -0.465, "largest_force_left_eV_per_angstrom": 0.118, "dopants": {"La": {"effective_coordination_number": 5.35, "oxygen_bond_angstrom": 2.394, "share_of_its_oxygens_on_Si": 0.73, "share_of_its_oxygens_on_Hf": 0.18}, "Po": {"effective_coordination_number": 3.5, "oxygen_bond_angstrom": 2.069, "share_of_its_oxygens_on_Si": 0.11, "share_of_its_oxygens_on_Hf": 0.72}}, "Si_O_Si_bridges": 42, "oxygens_on_one_Si": 12, "O_O_bonds": 0}, "structure_from_the_learned_potentials": {"cell_angstrom": [10.5, 10.5, 30.0], "elements": "O O Si O O O O Si Si O O Si O O O Si O O Si Si Si O O Si O O O Si O O Si Si O O O O O Si Si O O O Si Si O O Si O O Si O O O O O O O O O Si O Si Si O O O O Si Si O O Si Hf O O O Hf Hf O O O Hf O Hf O Hf Hf O O Hf Hf O O O O Hf O O O O Hf Hf O Hf Hf O O O O O O O O O Hf Hf Hf Hf O O O O O Hf O O Hf O O O O Hf O O O Hf Hf O O O Hf O O O O La O Po O O Po Po O O O O O Po Po O La O Po O O O O", "tags": "10001011101011000110110111110011001110110101000100010101111001010000100011221212111121222222212221121212211211221112122212211111111212221122122111111111111111111111111", "positions_angstrom": [[9.484, 3.553, 13.134], [0.514, 7.755, 8.185], [7.578, 5.099, 6.223], [5.448, 2.96, 7.578], [9.936, 0.085, 11.32], [6.96, 9.418, 6.006], [7.589, 1.894, 12.241], [8.616, 3.127, 11.868], [2.65, 0.54, 9.652], [1.35, 4.02, 5.639], [8.207, 10.016, 13.192], [0.034, 3.964, 6.623], [1.277, 1.347, 9.895], [5.089, 9.086, 9.745], [3.249, 5.728, 5.869], [6.077, 6.374, 8.477], [7.47, 6.648, 5.65], [10.048, 6.408, 10.128], [10.185, 1.203, 10.198], [3.808, 7.034, 6.633], [4.069, 3.793, 11.498], [9.558, 2.623, 10.647], [5.039, 7.69, 5.805], [7.179, 0.316, 12.196], [1.548, 2.02, 14.833], [5.607, 1.147, 10.5], [4.158, 2.362, 12.266], [6.569, 5.54, 11.534], [6.71, 7.757, 7.91], [0.316, 5.029, 7.815], [6.139, 10.261, 9.748], [4.587, 0.911, 11.726], [4.504, 6.445, 8.007], [2.979, 3.756, 7.71], [10.049, 2.691, 16.366], [3.271, 0.13, 11.139], [5.292, 4.692, 12.103], [4.164, 3.02, 8.534], [0.289, 7.261, 11.326], [0.313, 9.965, 13.68], [4.05, 3.232, 5.386], [2.051, 6.154, 9.428], [5.555, 2.891, 5.971], [9.713, 9.59, 12.578], [9.461, 0.794, 8.817], [3.743, 1.508, 8.943], [9.966, 0.881, 7.288], [7.375, 9.994, 10.8], [0.534, 10.145, 6.975], [2.902, 4.169, 6.119], [2.411, 9.718, 8.714], [6.128, 6.21, 10.098], [6.595, 4.036, 5.459], [3.343, 6.756, 12.718], [0.008, 2.388, 7.011], [7.391, 4.559, 14.896], [6.916, 6.594, 12.699], [10.088, 5.112, 15.844], [9.589, 8.004, 12.206], [0.559, 6.25, 8.826], [9.084, 4.483, 6.058], [6.778, 7.044, 17.88], [1.488, 8.949, 7.629], [4.39, 3.805, 9.92], [8.576, 0.774, 6.478], [6.12, 1.372, 5.796], [6.996, 5.216, 7.759], [7.029, 0.372, 6.732], [2.289, 5.584, 12.971], [2.605, 8.134, 6.743], [6.599, 0.377, 8.357], [6.583, 7.89, 6.286], [10.29, 0.326, 20.604], [2.941, 9.011, 21.032], [6.481, 5.591, 24.605], [1.562, 0.343, 22.799], [9.23, 7.405, 20.438], [2.673, 9.09, 23.081], [7.129, 0.169, 17.627], [9.339, 3.841, 22.601], [8.74, 0.412, 19.473], [1.903, 2.346, 19.125], [2.534, 2.491, 17.116], [9.233, 3.711, 20.44], [4.039, 2.093, 24.57], [3.876, 7.082, 17.038], [0.086, 0.339, 24.187], [4.092, 0.343, 22.605], [9.287, 2.092, 24.561], [2.676, 2.092, 23.09], [7.923, 5.59, 23.078], [9.286, 5.595, 24.557], [6.482, 9.086, 24.606], [0.934, 3.953, 18.343], [1.23, 2.091, 24.614], [5.338, 0.337, 24.19], [4.089, 3.84, 22.606], [0.088, 8.92, 20.476], [2.107, 4.881, 14.418], [6.808, 3.838, 22.799], [4.15, 7.277, 20.453], [5.336, 7.338, 24.184], [0.792, 6.142, 12.46], [5.337, 3.839, 24.191], [7.925, 2.09, 23.083], [8.692, 3.23, 18.523], [2.653, 5.845, 20.956], [1.559, 3.841, 22.8], [7.752, 7.929, 18.835], [3.247, 0.558, 18.593], [9.336, 7.339, 22.594], [6.809, 0.339, 22.796], [0.014, 6.175, 19.549], [7.794, 4.48, 11.383], [8.508, 4.182, 16.695], [0.084, 3.84, 24.189], [9.105, 1.225, 17.627], [2.673, 5.592, 23.084], [1.229, 5.593, 24.608], [9.341, 0.344, 22.599], [8.337, 5.544, 20.951], [4.087, 7.338, 22.6], [6.482, 2.087, 24.61], [4.012, 0.106, 20.446], [8.028, 2.366, 21.052], [7.488, 2.303, 16.395], [6.986, 9.862, 19.544], [0.367, 2.43, 20.626], [5.025, 6.277, 15.188], [0.527, 0.894, 18.621], [9.832, 0.12, 16.153], [0.084, 7.34, 24.181], [7.977, 9.018, 21.065], [1.556, 7.341, 22.789], [4.039, 9.088, 24.556], [7.923, 9.089, 23.076], [1.368, 3.958, 16.146], [8.143, 7.479, 14.986], [6.807, 7.34, 22.788], [1.231, 9.087, 24.606], [1.832, 5.632, 19.096], [9.288, 9.091, 24.551], [4.037, 5.593, 24.561], [3.042, 1.921, 20.899], [5.189, 3.848, 16.701], [9.223, 5.81, 13.759], [2.478, 5.592, 17.01], [4.948, 3.733, 20.615], [7.575, 5.731, 17.475], [5.612, 0.138, 12.766], [2.675, 0.381, 16.542], [5.398, 4.294, 14.79], [1.351, 8.37, 11.003], [6.084, 7.986, 16.679], [5.363, 5.634, 20.901], [4.628, 0.884, 15.973], [5.256, 8.936, 20.034], [6.325, 7.925, 14.556], [5.767, 1.811, 17.43], [5.769, 0.938, 19.938], [3.436, 7.612, 10.529], [3.353, 8.81, 16.38], [10.173, 1.345, 14.551], [5.305, 6.681, 18.523], [2.654, 4.402, 11.877], [3.396, 3.995, 19.331], [2.913, 7.358, 18.814]]}, "structure_after_r2SCAN": {"cell_angstrom": [10.5, 10.5, 30.0], "elements": "O O Si O O O O Si Si O O Si O O O Si O O Si Si Si O O Si O O O Si O O Si Si O O O O O Si Si O O O Si Si O O Si O O Si O O O O O O O O O Si O Si Si O O O O Si Si O O Si Hf O O O Hf Hf O O O Hf O Hf O Hf Hf O O Hf Hf O O O O Hf O O O O Hf Hf O Hf Hf O O O O O O O O O Hf Hf Hf Hf O O O O O Hf O O Hf O O O O Hf O O O Hf Hf O O O Hf O O O O La O Po O O Po Po O O O O O Po Po O La O Po O O O O", "tags": "10001011101011000110110111110011001110110101000100010101111001010000100011221212111121222222212221121212211211221112122212211111111212221122122111111111111111111111111", "positions_angstrom": [[9.406, 3.562, 13.193], [0.514, 7.755, 8.185], [7.578, 5.099, 6.223], [5.448, 2.96, 7.578], [9.935, 0.076, 11.344], [6.96, 9.418, 6.006], [7.561, 1.894, 12.26], [8.588, 3.127, 11.895], [2.647, 0.539, 9.65], [1.35, 4.02, 5.639], [8.156, 10.014, 13.203], [0.034, 3.964, 6.623], [1.268, 1.336, 9.902], [5.081, 9.08, 9.756], [3.249, 5.728, 5.869], [6.077, 6.374, 8.477], [7.47, 6.648, 5.65], [10.042, 6.424, 10.126], [10.177, 1.189, 10.212], [3.808, 7.034, 6.633], [4.045, 3.79, 11.514], [9.556, 2.602, 10.698], [5.039, 7.69, 5.805], [7.153, 0.317, 12.19], [1.422, 1.986, 14.966], [5.601, 1.136, 10.508], [4.156, 2.357, 12.277], [6.548, 5.538, 11.548], [6.71, 7.757, 7.91], [0.316, 5.029, 7.815], [6.133, 10.251, 9.742], [4.575, 0.906, 11.726], [4.504, 6.445, 8.007], [2.979, 3.756, 7.71], [9.907, 2.828, 16.444], [3.258, 0.133, 11.139], [5.262, 4.696, 12.11], [4.164, 3.02, 8.534], [0.268, 7.261, 11.342], [0.212, 10.03, 13.778], [4.05, 3.232, 5.386], [2.045, 6.148, 9.442], [5.555, 2.891, 5.971], [9.678, 9.615, 12.627], [9.461, 0.794, 8.817], [3.743, 1.508, 8.943], [9.966, 0.881, 7.288], [7.366, 9.994, 10.798], [0.534, 10.145, 6.975], [2.902, 4.169, 6.119], [2.411, 9.718, 8.714], [6.115, 6.195, 10.098], [6.595, 4.036, 5.459], [3.285, 6.733, 12.778], [0.008, 2.388, 7.011], [7.267, 4.686, 14.99], [6.882, 6.603, 12.706], [9.954, 5.247, 15.914], [9.593, 8.025, 12.243], [0.559, 6.25, 8.826], [9.084, 4.483, 6.058], [6.621, 7.206, 17.978], [1.488, 8.949, 7.629], [4.36, 3.795, 9.934], [8.576, 0.774, 6.478], [6.12, 1.372, 5.796], [6.996, 5.216, 7.759], [7.029, 0.372, 6.732], [2.221, 5.567, 13.008], [2.605, 8.134, 6.743], [6.599, 0.377, 8.357], [6.583, 7.89, 6.286], [10.044, 0.549, 20.758], [2.712, 9.256, 21.142], [6.226, 5.84, 24.734], [1.308, 0.592, 22.928], [9.007, 7.626, 20.569], [2.418, 9.339, 23.21], [6.929, 0.318, 17.715], [9.084, 4.09, 22.73], [8.505, 0.662, 19.602], [1.682, 2.553, 19.253], [2.337, 2.641, 17.24], [8.977, 3.936, 20.566], [3.784, 2.342, 24.699], [3.706, 7.245, 17.126], [-0.168, 0.588, 24.316], [3.838, 0.593, 22.734], [9.033, 2.342, 24.69], [2.421, 2.342, 23.219], [7.668, 5.839, 23.207], [9.031, 5.844, 24.686], [6.228, 9.335, 24.735], [0.744, 4.167, 18.435], [0.975, 2.34, 24.742], [5.083, 0.586, 24.319], [3.835, 4.089, 22.735], [-0.145, 9.157, 20.631], [2.002, 4.89, 14.467], [6.554, 4.087, 22.928], [3.908, 7.533, 20.587], [5.082, 7.587, 24.313], [0.733, 6.117, 12.466], [5.082, 4.088, 24.32], [7.67, 2.339, 23.212], [8.525, 3.398, 18.625], [2.413, 6.078, 21.065], [1.305, 4.09, 22.929], [7.566, 8.125, 18.939], [3.032, 0.743, 18.746], [9.082, 7.588, 22.723], [6.554, 0.588, 22.925], [-0.198, 6.402, 19.669], [7.764, 4.466, 11.387], [8.373, 4.336, 16.796], [-0.17, 4.09, 24.318], [8.94, 1.388, 17.738], [2.418, 5.841, 23.213], [0.974, 5.842, 24.736], [9.086, 0.593, 22.728], [8.104, 5.784, 21.065], [3.832, 7.587, 22.729], [6.227, 2.336, 24.739], [3.807, 0.345, 20.59], [7.729, 2.64, 21.168], [7.335, 2.463, 16.507], [6.779, 10.062, 19.647], [0.113, 2.66, 20.744], [4.923, 6.37, 15.266], [0.323, 1.089, 18.762], [9.668, 0.234, 16.286], [-0.17, 7.589, 24.31], [7.757, 9.256, 21.184], [1.301, 7.59, 22.918], [3.785, 9.338, 24.685], [7.668, 9.338, 23.205], [1.225, 4.115, 16.26], [8.091, 7.551, 15.036], [6.552, 7.589, 22.917], [0.976, 9.336, 24.735], [1.62, 5.858, 19.199], [9.034, 9.34, 24.68], [3.783, 5.842, 24.69], [2.789, 2.138, 21.026], [5.017, 3.98, 16.748], [9.152, 5.862, 13.803], [2.29, 5.774, 17.079], [4.712, 4.02, 20.768], [7.406, 5.876, 17.591], [5.588, 0.127, 12.774], [2.517, 0.539, 16.694], [5.287, 4.407, 14.865], [1.352, 8.352, 11.026], [5.989, 8.122, 16.713], [5.142, 5.897, 21.035], [4.45, 1.021, 16.124], [5.06, 9.164, 20.208], [6.269, 7.964, 14.648], [5.613, 1.961, 17.545], [5.552, 1.174, 19.976], [3.438, 7.587, 10.559], [3.194, 8.963, 16.453], [10.054, 1.383, 14.659], [5.14, 6.892, 18.611], [2.626, 4.374, 11.934], [3.184, 4.211, 19.452], [2.736, 7.548, 18.895]]}, "run_times": ["melt and quench of 2 cells with the learned potential PET-MAD, 64 runs (167 atoms): 2,121 to 5,614 s each on 4 vCPUs (AMD EPYC, Intel Xeon).", "r²SCAN relaxation, 128 runs (167 atoms): 525 to 2,650 s each on 16 vCPUs (AMD EPYC, Intel Xeon).", "HSE06 single point, 4 runs (167 atoms): 605 to 1,013 s each on 16 vCPUs (AMD EPYC)."]}